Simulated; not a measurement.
{"formula": "Cu3SbSe4", "space_group": "I-42m", "property": "relaxed structure and ground state", "method": {"name": "r²SCAN", "program": "VASP 6.6.1", "in_general": "The crystal is relaxed with density functional theory in VASP, a plane-wave PAW code, using r²SCAN, a meta-GGA functional, with spin. DFT starts from a learned potential's guess (PET-MAD or PET-OMat) where that lies near the starting structure, and from the starting structure too where the guess goes far. A few collinear magnetic orders are tried wherever a moment survives, and the relaxation keeps the starting symmetry unless such an order lowers it. All this is at 0 K, for perfectly ordered crystals, without zero-point energy, spin–orbit coupling, a Hubbard U or long-range dispersion forces. VASP gives the energies, forces and stresses, and our own optimiser moves the atoms and the cell, with the stress corrected for the finite cutoff."}, "values": {"volume_Å3_per_atom": 22.58, "density_g_per_cm3": 5.77, "formation_energy_eV_per_atom": -0.237, "cohesive_energy_eV_per_atom": 3.28, "band_gap_eV": 0.0, "magnetic_order": "none"}, "structure": {"cell": {"a": 5.66, "c": 11.28}, "sites": [["Cu", "2a", 0, 0, 0], ["Cu", "4d", 0, 0.5, 0.25], ["Sb", "2b", 0, 0, 0.5], ["Se", "8i", 0.2332, 0.2332, 0.1339]], "relaxed_in": "r²SCAN", "starting_structure": "a measured one from the Crystallography Open Database", "before_relaxation": {"space_group": "I-42m", "cell": {"a": 5.661, "c": 11.28}, "sites": [["Cu", "2a", 0, 0, 0], ["Cu", "4d", 0, 0.5, 0.25], ["Sb", "2b", 0, 0, 0.5], ["Se", "8i", 0.2421, 0.2421, 0.1313]]}}, "measured": ["Measured at an unlisted temperature: a = 5.661 Å and c = 11.280 Å (Zeitschrift für Kristallographie 209, 685, 1994; COD 8104120). The relaxed volume is the same. In the measured cell, the relaxed fractional coordinates put every atom within 0.08 Å of its measured place."], "notes_on_the_results": {"notes": ["Relaxed Cu₃SbSe₄: space group I-42m, 8 atoms in the primitive cell, 22.58 Å³ per atom, 5.77 g/cm³", "Neighbours: Cu1 has 4 Se at 2.40 Å [CuSe₄ tetrahedron, angles 102 to 113°]. Cu2 has 4 Se at 2.40 Å [CuSe₄ tetrahedron, angles 107 to 114°]. Sb has 4 Se at 2.62 Å [SbSe₄ tetrahedron]. Se has 3 Cu at 2.40 Å and 1 Sb at 2.62 Å. The shortest Cu–Cu distance is 4.00 Å and Cu–Sb 4.00 Å.", "Formation energy: −0.237 eV per atom, from fcc Cu (space group Fm-3m), rhombohedral Sb (space group R-3m) and trigonal Se (space group P3_121).", "Magnetism: no moments. No lower state came from starting with parallel spins.", "Band gap (r²SCAN): none, as the valence and conduction bands overlap, by at least 0.51 eV. The density of states at the Fermi level, averaged over about 0.1 eV, is 0.25 per eV per atom."]}, "run_times": {"this_calculation": ["VASP, r²SCAN single point, 4 runs (8 atoms): from 1.9 min (147 k-points, light settings) to 4.0 min (245 k-points) on 4 vCPUs (AMD EPYC), summing to 11 min.", "The learned potential PET-OMat, finite-difference Hessian to precondition DFT's relaxation (8 atoms): 7 s on 4 vCPUs (Intel Xeon).", "VASP, r²SCAN relaxation (8 atoms, 147 k-points, 5 steps): 3.9 min on 16 vCPUs (Intel Xeon).", "VASP, r²SCAN single point with band energies (8 atoms, 245 k-points, bands at 298 k-points): 4.0 min on 16 vCPUs (Intel Xeon).", "Together these used 2.9 vCPU-hours."]}}